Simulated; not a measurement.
{"formula": "Cs2Zn2PuTe4", "space_group": "C2/m", "property": "band gap", "method": {"name": "HSE06, without phonons or spin–orbit coupling", "program": "dft", "known_error": "In our tests HSE06 left no gap in two magnets that are measured to have one of about 1 eV or more."}, "notes": ["The calculation keeps the crystal's symmetry, so it could miss a gap that needs orbitals or charges to order, or atoms to pair.", "The remaining notes are on the crystal's structure and ground state.", "A partly filled 5f shell has several states in r²SCAN, and a calculation can end in one that is up to 0.1 eV per atom above the lowest, with another gap and another ranking of the magnetic orders. In our tests, r²SCAN's volumes for metals with moments on plutonium ran from 6% too small to 10% too large.", "The ground state's moments on plutonium are the spins alone, without the orbital moments that spin–orbit coupling brings. The real moments on plutonium, and their order, may be quite different, and in many such metals they vanish.", "DFT can miss strong correlation in the 5f bands of plutonium, so the real states at the Fermi level may be quite different.", "r²SCAN+rVV10 can give a metal moments that are too large, or that the real one lacks, and can choose the wrong order."], "caution": "The crystal's structure or ground state is in some doubt; see the notes after the results.", "values": {"band_gap_eV": 0.0}, "structure": {"cell": {"a": 16.673, "b": 4.602, "c": 8.824, "beta": 108.36}, "sites": [["Cs", "4i", 0.1327, 0, 0.5519], ["Zn", "4i", 0.3303, 0, 0.017], ["Pu", "2a", 0, 0, 0], ["Te", "4i", 0.2036, 0, 0.1576], ["Te", "4i", 0.4803, 0, 0.2371]], "relaxed_in": "r²SCAN+rVV10", "starting_structure": "a calculated one from the Alexandria database"}, "ground_state": {"method": "r²SCAN+rVV10", "program": "dft", "energy_above_hull_meV_per_atom": 60, "band_gap_eV": 0.0, "band_gap_with_spin_orbit_eV": 0.0, "magnetic_order": "ferromagnetic", "kind_of_order_is_decided_in_this_method": false}, "notes_on_the_results": {"notes": ["The valence and conduction bands overlap, by at least 0.31 eV.", "It isn't counted as a half-metal in HSE06: the minority spin has a gap of 1.96 eV, but the Fermi level lies at or beyond its upper edge.", "The remaining notes are on the crystal's structure and ground state.", "The magnetic order is undecided, since the lowest states are too close to rank with confidence.", "Spin–orbit coupling takes the ground state's density of states at the Fermi level from 0.28 to 0.43 per eV per atom."]}, "run_times": {"this_property": ["HSE06 single point with band energies (9 atoms, 60 k-points, bands at 6 k-points, spin-polarised): 36 min on 16 vCPUs (Intel Xeon).", "HSE06 single point with band energies (9 atoms, 60 k-points, bands at 6 k-points, spin-polarised): 14 min on 32 vCPUs (Intel Xeon).", "PBEsol+U single point, 3 runs (9 atoms, 10 k-points, spin-polarised): 19 to 55 s each on 4 vCPUs (Intel Xeon), summing to 99 s.", "PBEsol+U search for the lowest filling of the orbitals (9 atoms, 10 k-points, spin-polarised, light settings): 43 s on 4 vCPUs (Intel Xeon).", "Together these used 18 vCPU-hours."]}}